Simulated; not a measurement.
{"formula": "Li2Mg2PdPtSn2", "space_group": "P-4m2", "property": "relaxed structure and formation energy", "method": {"name": "r²SCAN", "program": "dft", "known_error": "On alloys and other crystals with few anions or none in our tests, it missed measured formation enthalpies by 0.05 eV per atom and volumes by 1.5% on average. Its competing phases and elements may have used any of our builds. Put on one zero, their energies agreed within 0.13 meV per atom in nine of ten, but about one magnetic run in fifty ended in another state."}, "notes": ["A learned potential took the relaxation's first steps, and DFT finished it. No distortion of lower symmetry was looked for, except any that an order of spins or orbitals brings, so the crystal may be unstable against one.", "The values with spin–orbit coupling rest on a further run, with no atom moved. All the others leave it out.", "The hull is built from a list of measured and predicted phases of these elements, in the same method. Most of those were relaxed by a learned potential and then loosely by DFT, which in a few left the potential's cell as it was.", "In our tests the cohesive energies of 22 transition metals missed by 0.4 eV per atom on average, and a compound carries its elements' errors in proportion.", "The states at the Fermi level are averaged over about 0.1 eV.", "A label such as Li1 counts that element's sites, in the structure's order.", "Our list of phases has no other structure of this formula, so none was compared.", "r²SCAN puts grey tin, the reference for Sn, about 0.1 eV per atom too far below white tin, the metal (against the real difference in Mehl et al., arXiv:2010.07168). So a metal's formation energy can be about 0.1 eV too high for each Sn atom, as our fit to measured intermetallics also finds, with a wide scatter. That changes its energy above the hull only where elemental Sn is a competing phase."], "values": {"formation_energy_eV_per_atom": -0.649, "energy_above_hull_meV_per_atom": 3, "cohesive_energy_eV_per_atom": 3.51, "band_gap_eV": 0.0, "states_at_fermi_level_per_eV_per_atom": 0.27, "unenhanced_sommerfeld_coefficient_mJ_per_K2_per_mol_of_atoms": 0.63, "density_g_per_cm3": 7.45, "volume_Å3_per_atom": 16.75, "magnetic_order": "none", "formation_energy_with_spin_orbit_eV_per_atom": -0.641, "band_gap_with_spin_orbit_eV": 0.0, "states_at_fermi_level_with_spin_orbit_per_eV_per_atom": 0.27, "dimensions_of_bonding": 3, "is_polar": false, "nearest_neighbours_Å": {"Li–Mg": 2.78, "Mg–Pt": 2.78, "Li–Sn": 2.79, "Pd–Sn": 2.79}, "neighbours": {"Li1": "4 Sn at 2.79 Å, 4 Mg at 2.80 Å, 4 Pd at 3.22 Å and 2 Pt at 3.23 Å", "Li2": "4 Mg at 2.78 Å, 4 Sn at 2.80 Å, 4 Pt at 3.22 Å and 2 Pd at 3.23 Å", "Mg": "4 Li (2 at 2.78 and 2 at 2.80 Å), 2 Pt at 2.78 Å, 2 Pd at 2.80 Å and 6 Sn (1 at 3.21, 4 at 3.22 and 1 at 3.24 Å)", "Pd": "4 Sn at 2.79 Å, 4 Mg at 2.80 Å and 6 Li (4 at 3.22 and 2 at 3.23 Å)", "Pt": "4 Mg at 2.78 Å, 4 Sn at 2.80 Å and 6 Li (4 at 3.22 and 2 at 3.23 Å)", "Sn": "4 Li (2 at 2.79 and 2 at 2.80 Å), 2 Pd at 2.79 Å, 2 Pt at 2.80 Å and 6 Mg (1 at 3.21, 4 at 3.22 and 1 at 3.24 Å)"}, "lowest_mixture_of_other_formulas": [{"formula": "LiMgPdSn", "space_group": "F-43m", "share_of_atoms": 0.5, "formation_energy_eV_per_atom": -0.596, "structure_is_from": "the Materials Project"}, {"formula": "LiMgPtSn", "space_group": "F-43m", "share_of_atoms": 0.5, "formation_energy_eV_per_atom": -0.708, "structure_is_from": "the Materials Project"}], "energy_above_that_mixture_meV_per_atom": 3}, "structure": {"cell": {"a": 4.557, "c": 6.455}, "sites": [["Li", "1a", 0, 0, 0], ["Li", "1c", 0.5, 0.5, 0.5], ["Mg", "2g", 0, 0.5, 0.2531], ["Pd", "1b", 0.5, 0.5, 0], ["Pt", "1d", 0, 0, 0.5], ["Sn", "2g", 0, 0.5, 0.7509]], "relaxed_in": "r²SCAN", "before_relaxation": {"source": "a calculated one from the Open Quantum Materials Database", "space_group": "P-4m2", "cell": {"a": 4.588, "c": 6.484}, "sites": [["Li", "1a", 0, 0, 0], ["Li", "1c", 0.5, 0.5, 0.5], ["Mg", "2g", 0, 0.5, 0.2506], ["Pd", "1b", 0.5, 0.5, 0], ["Pt", "1d", 0, 0, 0.5], ["Sn", "2g", 0, 0.5, 0.7506]]}}, "notes_on_the_results": {"notes": ["The formation energy is relative to bcc Li, hcp Mg, fcc Pd (ferromagnetic in r²SCAN, unlike the real metal; the moments lower that metal by about 10 meV per Pd atom), fcc Pt and grey Sn.", "No moments survive from a start with parallel spins."]}, "run_times": {"relaxation_and_ground_state": ["The learned potential PET-MAD, first guess at the structure, which DFT may not use (8 atoms): 13 s on 4 vCPUs (AMD EPYC).", "r²SCAN single point, 4 runs (8 atoms): from 8 s (64 k-points, spin-polarised) to 31 s (640 k-points) on 4 vCPUs (Intel Xeon), summing to 74 s.", "r²SCAN relaxation (8 atoms, 256 k-points, 4 steps): 23 s on 4 vCPUs (Intel Xeon).", "r²SCAN single point with band energies (8 atoms, 360 k-points, bands at 157 k-points): 20 s on 4 vCPUs (Intel Xeon).", "r²SCAN single point with density of states (8 atoms, 245 k-points, 1,960-point k-mesh for the density of states): 24 s on 4 vCPUs (Intel Xeon).", "r²SCAN+SOC single point with density of states (8 atoms, 245 k-points, 1,960-point k-mesh for the density of states): 56 s on 16 vCPUs (Intel Xeon).", "Together these used 25 vCPU-minutes."]}}